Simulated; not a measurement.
{"molecule": "GaH(NH2)2", "what": "The cross section and rate for the ionisation of diamidohydridogallium by electrons, with its polarisability, in the gas", "formula": "H5GaN2", "ligands": {"NH2": "amido"}, "about": "Each species is calculated as one molecule in vacuum, in its lowest form found. Molecules are chosen to fill series, and some have never been made.", "series": ["The ions of MH(NH2)2, in the gas", "The ions of Ga(NH2)2X, in the gas", "The ions of GaHX2, in the gas", "The ions of GaH₃₋ₙ(NH2)ₙ, in the gas", "The ions of GaH(NH2)ₙ, in the gas"], "method": {"structure": "The lowest form found of the neutral, a singlet, from starts that the learned potential OrbMol-v2 proposed. It was relaxed in ωB97X-D3(BJ), in PySCF.", "cross_section": "The binary-encounter-Bethe (BEB) model of Kim and Rudd (Phys. Rev. A 50, 3954), a formula with no fitted constant, on the binding and kinetic energies of Hartree–Fock orbitals from PySCF 2.15.1. Those are in def2-TZVP. The level with the largest share (100%) of the orbital that ωB97X-D3(BJ)'s ion lacks is moved to ωB97M-V's vertical ionisation energy, as is any that lies above that, and the others keep Hartree–Fock's energies, which are often too deep. The rates depend strongly on those levels, so they're rougher than the peak. It's the total over all the ions that a collision gives, but leaves out excitation followed by autoionisation. Orbitals of like energies are listed together. Atoms beyond Ne have that basis uncontracted, and SBKJC core potentials, after Huo and Kim (Chem. Phys. Lett. 319, 576). Ionisation from those cores is left out.", "on_G₀W₀'s_levels": "The same sum, on ωB97X-D3(BJ)'s orbitals in that basis, with their binding energies from PySCF's G₀W₀ (density-fitted, by analytic continuation), and with no level moved. Each estimates a band of the photoelectron spectrum, without spin–orbit coupling, though beyond about 20 eV a real band often breaks up into satellites. Levels that DFT puts deeper than 40 eV only keep DFT's energies, and are marked so. A level's make-up is Löwdin's, in the free atoms' orbitals.", "dipole_and_polarisability": "ωB97M-V without its VV10 term, in PySCF, with all electrons in x2c-TZVPPall and diffuse functions. The polarisability is the electronic part alone, from the dipole in small static fields."}, "checks_against_measurements": ["On 13 measured peak cross sections of main-group molecules (etchants, CO2 and halides of Si, Ga, Ge and Sn), BEB on Hartree–Fock's levels is off by a mean of 1.54 Å² (20.6%), and it misses the limits that were set beforehand (20% in values, 50% in their differences, and 85% of those with the right sign). Its mean signed error is -9.8%, and its largest is 3.71 Å². Its differences between related molecules are 38% off, and 10 of the 11 that are clearly not zero have the right sign. On those 13, BEB on G₀W₀'s levels is off by 22.7%, and misses the limits too. On 7 more (alcohols, oxides of nitrogen and C2H2), which are too few to judge, the two are off by 12.5% and 20.6%, or 16.1% and 19.5% with a rough value for SiMe4.", "The rates, and the cross sections away from the peak, aren't checked.", "On 240 measured photoelectron bands up to 20 eV, of 50 small closed-shell molecules with no metal (matched in order), G₀W₀ is off by a mean of 0.24 eV (1.6%) and at most 1.0 eV, which passes the limit of 3% that was set beforehand. On 58 measured first bands of closed shells, many with heavy atoms, G₀W₀ is off by a mean of 0.15 eV (1.3%) and at most 0.5 eV, which passes the limit of 3% that was set beforehand. Radicals' aren't checked.", "On 16 measured polarisabilities (of hydrides, halides, three metallocenes and OsO4), ωB97M-V is off by a mean of 0.31 Å³ (3.6%), which passes the limit of 6% that was set beforehand, as do its trends. It had no case like this one, so this counts as unchecked."], "vertical_ionisation_energy_eV": {"ωB97M-V": 9.19, "PBE0-D3(BJ)": 8.82, "r²SCAN-D4": 8.63, "B2GP-PLYP-D3(BJ)": 9.09, "CCSD(T)": 9.21}, "Hartree–Fock_orbitals_[binding_eV,kinetic_eV,electrons]": [[10.1, 43.7, 2, "moved to the ionisation energy"], [11.0, 37.4, 2], [12.2, 29.1, 2], [13.8, 50.1, 2], [17.0, 34.4, 4], [17.4, 35.5, 2], [29.3, 108.4, 4], [31.4, 350.2, 6], [31.8, 289.6, 4], [122.5, 166.7, 6], [178.5, 88.6, 2], [422.3, 601.9, 4]], "BEB_cross_section_Å²": {"10 eV": 0.106, "12 eV": 0.474, "15 eV": 1.42, "20 eV": 3.15, "30 eV": 5.66, "50 eV": 7.84, "70 eV": 8.38, "100 eV": 8.28, "200 eV": 6.84, "500 eV": 4.27, "1000 eV": 2.69}, "its_peak": {"eV": 78, "Å²": 8.42}, "BEB_rate_coefficient_for_Maxwellian_electrons_m³_per_s": {"kT = 2 eV": {"value": 2.6e-16, "with_the_methods'_highest_and_lowest_ionisation_energies": [2.5e-16, 3.3e-16]}, "kT = 3 eV": {"value": 1.9e-15, "with_the_methods'_highest_and_lowest_ionisation_energies": [1.9e-15, 2.2e-15]}, "kT = 5 eV": {"value": 1.2e-14, "with_the_methods'_highest_and_lowest_ionisation_energies": [1.2e-14, 1.3e-14]}, "kT = 10 eV": {"value": 5.9e-14, "with_the_methods'_highest_and_lowest_ionisation_energies": [5.8e-14, 6.2e-14]}}, "on_G₀W₀'s_levels": {"G₀W₀_levels_[binding_eV,kinetic_eV,electrons,make-up]": [[9.3, 46.3, 2, "99% N 2p"], [10.2, 37.9, 2, "84% N 2p"], [11.7, 33.8, 2, "50% H 1s, 21% Ga 4p"], [12.9, 55.3, 2, "74% N 2p"], [16.0, 35.5, 4, "57% N 2p, 24% H 1s"], [16.4, 37.3, 2, "65% N 2p, 31% H 1s"], [25.0, 262.4, 2, "68% Ga 3d"], [25.4, 288.8, 2, "77% Ga 3d"], [25.9, 350.6, 6, "99% Ga 3d"], [26.6, 133.5, 2, "46% N 2s, 30% Ga 3d"], [26.7, 112.0, 2, "49% N 2s, 23% Ga 3d"], [104.7, 165.6, 6, "100% Ga 3p", "DFT's"], [155.5, 87.9, 2, "99% Ga 3s", "DFT's"], [391.2, 601.4, 4, "100% N 1s", "DFT's"]], "BEB_cross_section_Å²": {"10 eV": 0.0913, "12 eV": 0.589, "15 eV": 1.65, "20 eV": 3.55, "30 eV": 6.22, "50 eV": 8.52, "70 eV": 9.09, "100 eV": 8.97, "200 eV": 7.44, "500 eV": 4.68, "1000 eV": 2.96}, "its_peak": {"eV": 78, "Å²": 9.12}, "BEB_rate_coefficient_for_Maxwellian_electrons_m³_per_s": {"kT = 2 eV": 3e-16, "kT = 3 eV": 2.2e-15, "kT = 5 eV": 1.3e-14, "kT = 10 eV": 6.5e-14}, "agreement": "Its first level, at 9.26 eV, is 1% above ωB97M-V's vertical ionisation energy. Its peak is 8% above that on Hartree–Fock's levels, and its rate at kT = 3 eV is 15% above theirs."}, "in_ωB97M-V": {"dipole_moment_D": 0.61, "mean_polarisability_Å³": 7.2}, "atoms_in_ωB97X-D3(BJ)_Å": "Ga 0.000 0.000 0.000; H 0.341 0.665 -1.360; N 0.213 -1.786 0.264; H 0.557 -2.413 -0.443; H 0.012 -2.264 1.124; N -0.629 0.974 1.400; H -0.770 1.969 1.364; H -0.875 0.592 2.297", "run_times": ["ωB97X-D3(BJ) relaxations of a neutral species, with its vibrations, and its single points in four functionals and with spin–orbit coupling, and its ions at that structure, its Hartree–Fock orbitals and its dipole in small fields, in PySCF (8 atoms): 265 s on 4 vCPUs (AMD EPYC).", "ωB97X-D3(BJ) single points of a neutral and its cation, with the neutral's Hartree–Fock orbitals and G0W0 levels, in PySCF (8 atoms): 43 s on 4 vCPUs (AMD EPYC)."]}